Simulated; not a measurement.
{"formula": "Ba2RuAgN", "space_group": "P4/mmm", "property": "optical response and colour of a metal", "method": {"name": "r²SCAN+rVV10", "program": "dft", "known_error": "In our tests on 21 metals, its reflectance near 633 nm missed the measured one by 4 percentage points in the median, but by 19 to 28 in copper, TiN and AuAl₂, and in an earlier test by 38 in VN."}, "notes": ["The spectrum is that of independent particles, without local fields or spin–orbit coupling. The free electrons' damping isn't calculated, but taken as 0.1 eV. The transitions between bands are smeared by 0.1 eV, and their lifetimes, which would smooth peaks and dips, are left out.", "A reflectance is a flat surface's at normal incidence, and the colour is that of its mirror reflection in daylight. They and ε are means over polarisations. The film is free-standing and has that mean ε, and the sunlight is AM1.5G. The sphere is far smaller than the wavelength, and a value for a range is a mean over photon energy.", "r²SCAN+rVV10 puts the filled d bands of Ag too high, so any transitions from them begin too low, in a true metal by some tenths of an eV.", "The lowest plasmon is taken as the first energy at which ε₁ rises through zero with an ε₂ under 2, or under 5 if that zero is sharp. The strongest peak of energy loss can lie far higher."], "values": {"unscreened_plasma_energy_of_free_electrons_eV": 4.06, "least_unscreened_plasma_energy_over_polarisations_eV": 2.5, "polarisation_of_plasmon_and_onset": "along c", "lowest_plasmon_eV": 7.58, "interband_onset_eV": 0.54, "reflectance_percent": {"450 nm": 46, "550 nm": 47, "633 nm": 53, "650 nm": 55}, "permittivity_at_633_nm": {"ε1": -3.8, "ε2": 12}, "interband_ε2": {"0.5 eV": 2.0, "0.75 eV": 9.6, "1 eV": 17, "1.25 eV": 17, "1.5 eV": 20, "2 eV": 11, "3 eV": 6.6, "5 eV": 3.3}, "plasmonic_quality_−ε1/ε2_at_633_nm": 0.33, "colour_CIELAB": {"L*": 75, "a*": 2, "b*": 3, "C*": 3}, "sunlight_absorbed_by_an_opaque_piece_percent": 48, "daylight_through_a_10_nm_film_percent": 39, "width_of_hyperbolic_range_eV": 0.21, "absorption_of_a_small_sphere_in_water_um2_per_um3": {"400 to 700 nm": 28, "700 to 1350 nm": 6.4}, "mean_interband_ε2_from_800_to_2500_nm": 14}, "structure": {"cell": {"a": 5.741, "c": 3.784}, "sites": [["Ba", "2e", 0, 0.5, 0.5], ["Ru", "1a", 0, 0, 0], ["Ag", "1c", 0.5, 0.5, 0], ["N", "1b", 0, 0, 0.5]], "relaxed_in": "r²SCAN+rVV10", "starting_structure": "a calculated one from the Alexandria database"}, "ground_state": {"method": "r²SCAN+rVV10", "program": "dft", "energy_above_hull_meV_per_atom": 50, "magnetic_order": "none"}, "notes_on_the_results": {"notes": ["The free electrons' plasma energy is 4.06 eV (2.5 across c and 6.1 along c). The plasmon is given for light polarised along c, where the crystal conducts best. That polarisation's ε₁ first rises through zero at 3.59 eV, but with an ε₂ of 5.3 that is too damped to count as a plasmon. The lowest zero that is sharp, or has little loss, is the plasmon at 7.58 eV. By axis, the lowest plasmons are: none under 8 eV (a zero at 0.53 eV is too damped) across c and 7.58 eV (a zero at 3.59 eV is too damped) along c.", "Up to 8 eV, the mean ε₂ of the transitions between bands has local peaks of 21 at 1.6 eV, 6.0 at 3.9 eV and 4.0 at 6.4 eV. For light polarised along c, the ε₂ of the transitions between bands first reaches 1 at 0.54 eV. A clear window, in which it stays under 1 just above the plasmon, is looked for only where the plasmon lies under 5 eV.", "At 633 nm, by axis, ε is −1.7 + 11i across c and −8.1 + 12i along c. Depending on the polarisation, it reflects 48% across c and 63% along c, a contrast of 15 points.", "Between 0.5 and 5 eV, a small sphere of it in water absorbs with its most prominent peak at 4.56 eV, where its cross-section for each volume is 84 μm² per μm³ and ε is −1.0 + 3.9i for the polarisation that absorbs most. The sphere's plasmon needs ε₁ near −3.5 and a small ε₂.", "From 0.60 eV to 0.81 eV the crystal is hyperbolic: ε₁ is negative for one polarisation and positive for another, and in both larger in size than ε₂. The loss matters least at 0.68 eV, where ε is 14 + 9.5i across c and −59 + 15i along c. Its lower end is set by the positive ε₁, and just beyond it ε is 6.8 + 6.9i across c. Its upper end is set by the positive ε₁, and just beyond it ε is 18 + 18i across c."]}, "run_times": {"this_property": ["r²SCAN+rVV10 single point with independent-particle optics (5 atoms, 504 k-points, 252-point k-mesh for the optics, 84 bands, k·p interpolation between the k-points): 37 s on 4 vCPUs (AMD EPYC)."]}}